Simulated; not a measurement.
{"material": "amorphous SiO₂/largely crystalline HfO₂ with an oxide layer of 75% Ta and 25% Mo", "family": "dipole layers between amorphous silica and largely crystalline hafnia", "design": {"dopant": "Mo", "codopant": "Ta", "share": 75}, "added_cations_1e14_per_cm2": {"Mo": 1.81, "Ta": 5.44}, "method": "Learned potentials made this structure. NEP89 quenched the two films, and PET-MAD relaxed them, and then, with every mass set to 25 u, melted the middle of the stack at 5000 K, held it at 3200 K for 4.5 ps, cooled it to 1400 K in 9 ps and then to 100 K, and relaxed it. r²SCAN at 500 eV (PAW, Γ point, dipole correction) then relaxed it for up to 12 steps, towards 0.12 eV/Å. Atoms tagged 0 stayed where the potentials put them, and those tagged 2 moved as one body. The undoped stacks' and crystalline oxides' values were calculated beforehand in the DFT code, with the same PAW files. A threshold shift is the vacuum step of a blank, which is the same stack with a layer of HfO₂, less this stack's.", "check_against_measurements": "This method missed its check: for six elements, differences between mean shifts were 0.32 V off, where 0.25 was allowed and predicting no change gives 0.44. That supports a large change's direction, and not its size. The other quantities are unchecked. No measured shift was compared for Mo.", "limits": "There is no silicon channel, gate metal or fixed charge, and the layer was put at the interface by hand. The potentials have no explicit long-range electrostatics. PET-MAD's energies favour large dipoles more than r²SCAN's do, so it probably exaggerates differences between layers. The slab's free faces can set its gap. The melt's height is fixed by an assumed volume for each oxide, which the added thickness mostly repeats.", "note": "This is one small glass. Its step scatters from glass to glass by 0.6 to 1.2 V, depending on the layer, so only the mean of many is a prediction. A state's shares are as the DFT code divides it among the atoms, and another division would give other shares.", "zero_of_the_shifts": "The blank only adds HfO₂ to HfO₂, which should shift nothing, yet its vacuum step lies 0.26 ± 0.05 V from that of the stack with no layer, for an unknown cause. So the zero of these shifts is unsure by about that much, and those from the blank were mostly more negative than the measured ones.", "threshold_shift_of_all_cells_V": {"mean": -0.332, "standard_error": 0.071, "cells": 123, "mean_from_the_stack_with_no_layer": -0.061}, "r2SCAN": {"vacuum_step_hafnia_less_silica_eV": -1.237, "slab_gap_eV": 2.924, "highest_filled_state_shares": {"Si": 0.0, "O": 0.95, "Hf": 0.04, "Ta": 0.0, "Mo": 0.0}, "lowest_empty_state_shares": {"Si": 0.0, "O": 0.39, "Hf": 0.03, "Ta": 0.04, "Mo": 0.54}, "threshold_shift_V": -0.39, "largest_force_left_eV_per_angstrom": 0.081, "dopants": {"Mo": {"effective_coordination_number": 3.94, "oxygen_bond_angstrom": 1.791, "share_of_its_oxygens_on_Si": 0.12, "share_of_its_oxygens_on_Hf": 0.38}, "Ta": {"effective_coordination_number": 4.74, "oxygen_bond_angstrom": 1.927, "share_of_its_oxygens_on_Si": 0.07, "share_of_its_oxygens_on_Hf": 0.67}}, "Si_O_Si_bridges": 46, "oxygens_on_one_Si": 4, "O_O_bonds": 0}, "structure_from_the_learned_potentials": {"cell_angstrom": [10.5, 10.5, 30.0], "elements": "Si Si O O Si O O Si O Si Si Si O O O O Si Si O O O O Si O O O O O Si O Si O O O O O Si O Si O Si O O O O O O O O O Si O Si Si Si Si O Si O O O O O Si Si O O O O O O Si O O O O O O Hf O O O O O Hf O O Hf O Hf O O Hf O O O Hf Hf O Hf Hf O O Hf O O O O Hf Hf O Hf Hf Hf O O O O Hf O O O O O O O Hf O Hf Hf O O Hf O O O O Hf Hf Hf O Hf O O O O O Ta O O O O Ta Ta O Ta O O O O Ta O O O O O O O Mo Mo Ta O O", "tags": "10011110111001011101001010100101101010011100011111101000111000010011101011221221211222222111112112122221121222212121111222111111212221212121112211111111111111111111111111111", "positions_angstrom": [[7.236, 4.394, 12.836], [10.06, 7.42, 6.261], [2.42, 7.739, 7.4], [3.707, 8.183, 9.741], [0.536, 10.345, 13.567], [0.688, 3.481, 9.418], [6.296, 5.748, 9.922], [6.4, 3.985, 6.808], [5.708, 10.307, 10.644], [2.49, 1.43, 11.918], [8.383, 2.413, 11.287], [7.18, 6.887, 5.955], [9.618, 8.591, 7.313], [4.083, 1.275, 12.068], [2.889, 2.609, 8.324], [0.658, 9.261, 9.673], [0.647, 3.477, 11.033], [7.597, 4.89, 9.456], [6.654, 5.325, 5.865], [0.27, 4.978, 11.496], [2.307, 5.9, 5.604], [6.117, 7.909, 5.224], [5.076, 5.273, 10.901], [0.992, 3.598, 6.798], [4.171, 4.292, 9.97], [8.722, 7.001, 5.396], [10.477, 9.782, 12.159], [6.251, 1.048, 8.372], [8.091, 9.01, 7.678], [5.77, 4.518, 12.149], [3.432, 8.661, 8.25], [2.034, 0.728, 10.537], [1.875, 0.689, 13.215], [0.709, 1.144, 8.245], [7.789, 3.557, 10.333], [4.889, 4.062, 7.377], [9.485, 5.931, 11.201], [2.571, 5.163, 8.078], [4.986, 8.916, 5.85], [9.913, 7.463, 11.32], [1.513, 0.057, 9.165], [0.835, 9.043, 14.513], [0.806, 8.001, 5.357], [0.138, 6.085, 7.022], [6.625, 2.439, 6.227], [6.102, 0.258, 13.31], [7.929, 1.042, 10.625], [8.299, 5.502, 12.232], [9.986, 2.423, 11.442], [8.93, 5.767, 9.679], [3.524, 7.925, 11.319], [2.778, 10.134, 8.243], [0.513, 8.624, 11.175], [1.266, 2.675, 8.133], [3.678, 4.028, 8.444], [6.469, 0.862, 6.747], [4.19, 6.469, 11.545], [5.04, 10.46, 12.106], [7.76, 2.843, 12.718], [7.447, 4.266, 8.007], [7.717, 10.283, 6.691], [4.834, 8.659, 7.456], [3.55, 8.438, 5.163], [6.894, 0.258, 9.67], [1.484, 5.181, 6.853], [7.299, 7.582, 7.441], [1.999, 2.981, 11.791], [7.764, 9.483, 9.173], [5.14, 2.38, 14.945], [5.354, 0.035, 5.822], [4.233, 9.052, 12.251], [2.321, 7.546, 5.785], [1.938, 7.985, 11.644], [8.134, 0.656, 17.756], [3.562, 4.417, 24.786], [6.007, 7.912, 24.834], [7.758, 1.0, 21.167], [6.327, 6.16, 23.022], [7.444, 0.912, 23.301], [5.014, 6.269, 18.943], [3.606, 6.156, 22.825], [9.216, 9.196, 16.026], [1.898, 9.668, 19.46], [8.861, 9.659, 22.825], [7.444, 4.411, 23.308], [8.815, 7.912, 24.782], [3.561, 0.912, 24.777], [2.195, 7.909, 23.303], [6.002, 0.907, 24.826], [1.073, 4.453, 19.549], [4.921, 0.922, 20.722], [2.513, 2.696, 19.213], [8.984, 9.664, 20.768], [8.897, 3.593, 16.343], [8.808, 0.914, 24.778], [4.895, 7.906, 20.979], [1.043, 7.771, 19.422], [10.109, 6.159, 24.411], [10.194, 7.953, 20.956], [2.196, 4.411, 23.308], [4.86, 9.657, 24.405], [6.326, 2.662, 23.019], [1.081, 9.66, 23.023], [7.699, 5.222, 16.116], [2.409, 7.874, 21.156], [6.006, 4.407, 24.837], [7.156, 4.654, 14.389], [8.854, 2.665, 22.825], [4.858, 6.158, 24.413], [2.192, 0.912, 23.306], [3.605, 2.668, 22.827], [9.018, 6.137, 20.732], [7.447, 7.909, 23.307], [6.384, 4.42, 19.471], [1.076, 6.159, 23.016], [10.214, 0.694, 20.355], [2.366, 6.171, 19.266], [10.177, 4.4, 21.052], [9.096, 2.622, 20.664], [8.813, 4.417, 24.783], [3.608, 9.657, 22.821], [1.075, 2.66, 23.016], [2.512, 1.04, 21.143], [4.77, 9.459, 18.984], [10.48, 2.793, 19.159], [7.667, 4.41, 21.154], [1.214, 1.097, 18.887], [7.661, 7.855, 21.198], [10.108, 9.659, 24.412], [3.74, 6.19, 20.721], [0.757, 7.907, 24.833], [0.751, 0.912, 24.835], [4.857, 2.66, 24.412], [2.442, 4.338, 21.159], [0.756, 4.408, 24.833], [4.879, 4.414, 20.884], [3.564, 7.91, 24.776], [3.567, 9.684, 20.697], [10.106, 2.66, 24.41], [6.338, 7.886, 19.603], [1.019, 7.897, 17.28], [6.409, 1.118, 19.208], [6.331, 9.658, 23.014], [8.854, 6.162, 22.825], [1.167, 4.558, 17.415], [3.547, 4.967, 15.969], [1.065, 6.166, 14.942], [9.734, 2.012, 15.764], [9.985, 0.853, 14.249], [3.901, 7.858, 16.962], [6.046, 6.603, 15.761], [4.704, 10.012, 15.311], [0.149, 7.71, 15.726], [4.757, 6.146, 16.904], [0.767, 3.084, 15.076], [4.169, 9.816, 17.135], [7.309, 9.702, 19.554], [10.334, 6.086, 19.193], [9.135, 6.611, 16.031], [9.647, 8.96, 18.755], [3.805, 2.626, 20.647], [6.936, 8.358, 17.51], [7.539, 6.188, 19.295], [2.741, 0.388, 17.422], [7.621, 2.763, 19.225], [0.162, 1.18, 17.102], [5.666, 0.674, 17.217], [7.702, 1.333, 15.378], [8.367, 9.434, 17.565], [5.976, 0.942, 15.094], [1.683, 4.598, 15.736], [5.096, 2.741, 19.154], [6.192, 4.692, 17.397]]}, "structure_after_r2SCAN": {"cell_angstrom": [10.5, 10.5, 30.0], "elements": "Si Si O O Si O O Si O Si Si Si O O O O Si Si O O O O Si O O O O O Si O Si O O O O O Si O Si O Si O O O O O O O O O Si O Si Si Si Si O Si O O O O O Si Si O O O O O O Si O O O O O O Hf O O O O O Hf O O Hf O Hf O O Hf O O O Hf Hf O Hf Hf O O Hf O O O O Hf Hf O Hf Hf Hf O O O O Hf O O O O O O O Hf O Hf Hf O O Hf O O O O Hf Hf Hf O Hf O O O O O Ta O O O O Ta Ta O Ta O O O O Ta O O O O O O O Mo Mo Ta O O", "tags": "10011110111001011101001010100101101010011100011111101000111000010011101011221221211222222111112112122221121222212121111222111111212221212121112211111111111111111111111111111", "positions_angstrom": [[7.177, 4.446, 12.853], [10.06, 7.42, 6.261], [2.42, 7.739, 7.4], [3.678, 8.184, 9.743], [0.399, 10.414, 13.598], [0.678, 3.485, 9.412], [6.237, 5.764, 9.9], [6.4, 3.985, 6.808], [5.679, 10.328, 10.667], [2.414, 1.432, 11.938], [8.32, 2.449, 11.309], [7.18, 6.887, 5.955], [9.618, 8.591, 7.313], [4.006, 1.27, 12.087], [2.889, 2.609, 8.324], [0.619, 9.276, 9.676], [0.599, 3.497, 11.025], [7.547, 4.907, 9.458], [6.654, 5.325, 5.865], [0.224, 5.003, 11.479], [2.307, 5.9, 5.604], [6.117, 7.909, 5.224], [5.027, 5.288, 10.894], [0.992, 3.598, 6.798], [4.144, 4.28, 9.974], [8.722, 7.001, 5.396], [10.404, 9.821, 12.171], [6.251, 1.048, 8.372], [8.091, 9.01, 7.678], [5.725, 4.542, 12.139], [3.432, 8.661, 8.25], [1.996, 0.716, 10.551], [1.768, 0.72, 13.244], [0.709, 1.144, 8.245], [7.716, 3.585, 10.353], [4.889, 4.062, 7.377], [9.437, 5.96, 11.206], [2.571, 5.163, 8.078], [4.986, 8.916, 5.85], [9.858, 7.494, 11.33], [1.502, 0.053, 9.167], [0.607, 9.126, 14.585], [0.806, 8.001, 5.357], [0.138, 6.085, 7.022], [6.625, 2.439, 6.227], [5.982, 0.25, 13.368], [7.882, 1.071, 10.643], [8.257, 5.534, 12.244], [9.924, 2.461, 11.432], [8.875, 5.788, 9.688], [3.465, 7.931, 11.32], [2.778, 10.134, 8.243], [0.455, 8.66, 11.189], [1.266, 2.675, 8.133], [3.678, 4.028, 8.444], [6.469, 0.862, 6.747], [4.119, 6.467, 11.538], [4.975, 10.465, 12.117], [7.72, 2.896, 12.749], [7.447, 4.266, 8.007], [7.717, 10.283, 6.691], [4.834, 8.659, 7.456], [3.55, 8.438, 5.163], [6.87, 0.261, 9.686], [1.484, 5.181, 6.853], [7.299, 7.582, 7.441], [1.938, 2.984, 11.79], [7.747, 9.491, 9.173], [5.037, 2.444, 14.908], [5.354, 0.035, 5.822], [4.179, 9.053, 12.25], [2.321, 7.546, 5.785], [1.882, 8.017, 11.647], [7.88, 0.844, 17.91], [3.214, 4.613, 24.912], [5.659, 8.107, 24.959], [7.417, 1.192, 21.276], [5.979, 6.355, 23.147], [7.096, 1.107, 23.427], [4.714, 6.413, 19.067], [3.258, 6.352, 22.951], [8.998, 9.329, 16.203], [1.58, 9.849, 19.598], [8.512, 9.855, 22.95], [7.096, 4.606, 23.433], [8.466, 8.108, 24.908], [3.213, 1.108, 24.902], [1.847, 8.104, 23.429], [5.654, 1.103, 24.952], [0.745, 4.648, 19.671], [4.587, 1.098, 20.823], [2.235, 2.885, 19.313], [8.662, 9.845, 20.899], [8.642, 3.646, 16.354], [8.46, 1.109, 24.904], [4.574, 8.085, 21.101], [0.725, 7.958, 19.558], [9.76, 6.355, 24.536], [9.872, 8.145, 21.104], [1.847, 4.606, 23.433], [4.512, 9.853, 24.531], [5.978, 2.857, 23.145], [0.732, 9.856, 23.149], [7.467, 5.318, 16.157], [2.083, 8.059, 21.284], [5.658, 4.602, 24.963], [7.035, 4.764, 14.391], [8.506, 2.86, 22.951], [4.51, 6.354, 24.539], [1.844, 1.107, 23.431], [3.257, 2.863, 22.952], [8.693, 6.34, 20.865], [7.099, 8.105, 23.432], [6.08, 4.613, 19.612], [0.728, 6.355, 23.142], [9.892, 0.876, 20.504], [2.047, 6.362, 19.401], [9.837, 4.59, 21.165], [8.787, 2.799, 20.792], [8.464, 4.613, 24.909], [3.26, 9.853, 22.946], [0.727, 2.856, 23.142], [2.173, 1.239, 21.249], [4.457, 9.617, 19.111], [10.199, 2.954, 19.306], [7.326, 4.606, 21.288], [0.931, 1.28, 19.041], [7.326, 8.065, 21.326], [9.759, 9.854, 24.538], [3.42, 6.372, 20.846], [0.409, 8.103, 24.959], [0.403, 1.107, 24.96], [4.509, 2.856, 24.538], [2.105, 4.519, 21.278], [0.407, 4.603, 24.959], [4.55, 4.594, 21.017], [3.216, 8.106, 24.901], [3.25, 9.867, 20.818], [9.758, 2.856, 24.536], [6.015, 8.078, 19.719], [0.74, 8.047, 17.408], [6.132, 1.315, 19.32], [5.983, 9.854, 23.139], [8.506, 6.357, 22.95], [0.848, 4.744, 17.544], [3.317, 5.088, 16.164], [0.85, 6.289, 15.084], [9.543, 2.088, 15.819], [9.864, 0.948, 14.28], [3.722, 8.01, 17.055], [5.825, 6.673, 15.794], [4.466, 10.137, 15.397], [-0.104, 7.843, 15.841], [4.555, 6.287, 16.999], [0.588, 3.186, 15.218], [3.93, 9.985, 17.244], [7.004, 9.884, 19.655], [10.013, 6.282, 19.331], [8.891, 6.707, 16.098], [9.344, 9.132, 18.897], [3.492, 2.813, 20.761], [6.636, 8.551, 17.618], [7.229, 6.394, 19.438], [2.497, 0.54, 17.553], [7.34, 2.964, 19.344], [-0.09, 1.306, 17.227], [5.421, 0.818, 17.322], [7.533, 1.286, 15.457], [8.08, 9.62, 17.697], [5.797, 0.972, 15.13], [1.452, 4.729, 15.89], [4.817, 2.928, 19.281], [5.995, 4.868, 17.522]]}, "run_times": ["melt and quench of 2 cells with the learned potential PET-MAD, 64 runs (173 atoms): 2,261 to 5,002 s each on 4 vCPUs (AMD EPYC, Intel Xeon).", "r²SCAN relaxation, 128 runs (173 atoms): 143 to 1,154 s each on 16 vCPUs (AMD EPYC, Intel Xeon).", "HSE06 single point, 4 runs (173 atoms): 465 to 1,065 s each on 16 vCPUs (AMD EPYC, Intel Xeon)."]}